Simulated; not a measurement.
{"material": "amorphous Al₀.₈Lu₀.₂O₁.₅ on Si", "family": "amorphous insulators on silicon, germanium and other cubic channels", "design": {"channel": "Si", "host": "Al", "guest": "Lu", "share": 0.2, "nitrogen": 0}, "what": "one cell of amorphous Al₀.₈Lu₀.₂O₁.₅", "formula": "Al37Lu9O69", "method": "Quenched from the melt with the learned potential PET-MAD, which also gave the vibrations, and relaxed with its cell in r²SCAN (our DFT code). The gap with vibrations is from one snapshot, so its difference from the gap at rest is noisy. A gap is at Γ. It passes over one filled level for every 20 anions, and up to as many empty ones that are spread over fewer than ten atoms. Our DFT code is version 0.2.0, and VASP is version 6.6.1, in our patched build r10. PET-MAD gives forces in two ways, as the gradient of its energy and by a quicker direct prediction, which needn't agree with it. This cell was quenched with the gradient, and the glasses in the method's own check against measurements with the direct forces. The optical permittivity is from r²SCAN in VASP.", "check_against_measurements": {"summary": "This method failed its check, against internal photoemission from one group on 12 channels and photoemission from seven groups on silicon. Between channels, a change in the insulator's conduction edge over the channel's valence edge was 0.68 eV off (root mean square), where 0.5 was allowed and predicting no change gives 0.70. A change of insulator was 0.69 eV off for electrons, against 0.64, and 0.87 for holes, against 0.92. Without silica, both were about twice as far off as predicting no change. Against internal photoemission, the conduction edges of insulators other than silica lay 0.5 eV too low on silicon, on average, and 0.5 eV too high on germanium. Barriers for holes were 0.7 eV too high on average, and Al₂O₃'s and HfO₂'s on silicon 0.9 to 2.3 eV too high. Nine of the alloy channels weren't compared, SiGe among them. The channel's gap, which the barrier for electrons subtracts, is unchecked, as are the density, the permittivity and the bonds.", "properties": {}}, "caveats": ["By our own rule, a cell is partly crystallised if its cations' strongest Bragg peak is over half a perfect crystal's. Glassy ones have 0.15 to 0.4 of it, and some lie between.", "The hybrid's gaps of these glasses can miss those of real films by about 2 eV either way. Silica's is 9.9 eV against a measured 8.9 (Afanas'ev and Stesmans, 2000)."], "quench_ps": 13.8, "partly_crystallised": false, "density_g_cm3": 4.326, "optical_permittivity_zz": 2.788, "gap_ev": {"r2scan": 4.197, "hse06": 5.321, "dielectric_dependent_pbe0": 7.124, "dielectric_dependent_pbe0_with_vibrations": 6.809}, "cations": {"Al": {"anions_around": 4.459, "median_bond_angstrom": 1.803}, "Lu": {"anions_around": 5.667, "median_bond_angstrom": 2.232}}, "largest_force_left_ev_angstrom": 0.055, "structure_from_learned_potential": {"lattice_angstrom": [[11.23, 0.0, 0.0], [0.0, 11.23, 0.0], [0.0, 0.0, 11.23]], "sites_fractional": [["O", 0.3228, 0.9003, 0.659], ["Al", 0.5027, 0.9873, 0.8603], ["O", 0.105, 0.9626, 0.7757], ["O", 0.9226, 0.5784, 0.6033], ["Al", 0.6553, 0.1456, 0.0211], ["O", 0.665, 0.2976, 0.0062], ["Lu", 0.8487, 0.9319, 0.0148], ["Lu", 0.9519, 0.5709, 0.2008], ["Al", 0.3686, 0.9056, 0.2916], ["O", 0.3181, 0.8887, 0.4427], ["O", 0.0765, 0.9497, 0.3244], ["Al", 0.7129, 0.4737, 0.2651], ["O", 0.2627, 0.8512, 0.1848], ["Al", 0.3606, 0.1738, 0.9345], ["O", 0.9111, 0.1423, 0.3453], ["Lu", 0.3773, 0.5057, 0.5511], ["Al", 0.3862, 0.2172, 0.3948], ["Al", 0.1805, 0.2549, 0.5772], ["O", 0.8237, 0.5138, 0.3783], ["Al", 0.4919, 0.5619, 0.1426], ["O", 0.2746, 0.1471, 0.5099], ["O", 0.874, 0.373, 0.764], ["O", 0.2132, 0.2477, 0.9156], ["O", 0.7126, 0.4446, 0.5958], ["O", 0.5134, 0.8264, 0.3097], ["Al", 0.9174, 0.7289, 0.8599], ["O", 0.7417, 0.914, 0.3211], ["O", 0.5894, 0.8733, 0.5449], ["Al", 0.8199, 0.7893, 0.3623], ["O", 0.1007, 0.6253, 0.1012], ["O", 0.6678, 0.2289, 0.7197], ["Al", 0.144, 0.3197, 0.2967], ["O", 0.6855, 0.6522, 0.6564], ["O", 0.4648, 0.4192, 0.0737], ["O", 0.5179, 0.1096, 0.9587], ["O", 0.0643, 0.6567, 0.7606], ["O", 0.104, 0.2, 0.1926], ["Al", 0.8484, 0.0969, 0.4873], ["Al", 0.2473, 0.9202, 0.7966], ["O", 0.5705, 0.5298, 0.2693], ["O", 0.4901, 0.4691, 0.6844], ["Al", 0.2963, 0.7712, 0.5585], ["Al", 0.1193, 0.2727, 0.0468], ["O", 0.7558, 0.0739, 0.931], ["Al", 0.0443, 0.8976, 0.4651], ["Al", 0.619, 0.0256, 0.5459], ["Lu", 0.7193, 0.8325, 0.6919], ["O", 0.6947, 0.8586, 0.0945], ["O", 0.5479, 0.6665, 0.0454], ["O", 0.6178, 0.9939, 0.7582], ["O", 0.9175, 0.8004, 0.4856], ["Al", 0.9957, 0.7252, 0.617], ["O", 0.2188, 0.3888, 0.1049], ["O", 0.9245, 0.746, 0.252], ["Al", 0.635, 0.7732, 0.9788], ["Al", 0.3486, 0.0088, 0.5423], ["O", 0.89, 0.5735, 0.8747], ["O", 0.2525, 0.5262, 0.8967], ["O", 0.6361, 0.0945, 0.1743], ["O", 0.2817, 0.6409, 0.6591], ["Al", 0.0154, 0.0758, 0.2506], ["Al", 0.7756, 0.5791, 0.5256], ["O", 0.6417, 0.4754, 0.8652], ["Al", 0.238, 0.3794, 0.8182], ["Al", 0.0204, 0.0584, 0.6952], ["O", 0.3467, 0.0326, 0.8543], ["O", 0.3432, 0.6129, 0.1287], ["O", 0.7675, 0.0232, 0.6117], ["O", 0.499, 0.2446, 0.2639], ["Lu", 0.0744, 0.8267, 0.1539], ["O", 0.4264, 0.3034, 0.8592], ["Lu", 0.9084, 0.336, 0.3918], ["O", 0.7063, 0.6947, 0.4302], ["Al", 0.9964, 0.2719, 0.8046], ["Al", 0.2174, 0.6528, 0.8008], ["O", 0.2818, 0.349, 0.6646], ["Lu", 0.3781, 0.7876, 0.0446], ["O", 0.984, 0.2987, 0.9687], ["O", 0.904, 0.1325, 0.7748], ["O", 0.1046, 0.3108, 0.4519], ["Al", 0.4591, 0.1007, 0.1793], ["O", 0.0934, 0.199, 0.6923], ["Al", 0.5575, 0.7574, 0.4443], ["Al", 0.6495, 0.1994, 0.3002], ["O", 0.8602, 0.2439, 0.5489], ["Al", 0.3691, 0.3278, 0.1635], ["O", 0.4801, 0.0912, 0.575], ["Al", 0.7457, 0.0958, 0.7678], ["O", 0.4256, 0.6812, 0.4919], ["O", 0.6786, 0.1202, 0.4315], ["O", 0.3562, 0.186, 0.0932], ["O", 0.7576, 0.7846, 0.8839], ["Al", 0.5436, 0.3772, 0.9418], ["O", 0.7925, 0.5052, 0.1289], ["O", 0.0283, 0.4162, 0.2643], ["Al", 0.6212, 0.9124, 0.2208], ["O", 0.3903, 0.0668, 0.3205], ["O", 0.5117, 0.844, 0.911], ["O", 0.9907, 0.0237, 0.5446], ["O", 0.2621, 0.7838, 0.8818], ["Lu", 0.8125, 0.4203, 0.9599], ["O", 0.0862, 0.4102, 0.7798], ["O", 0.4462, 0.3294, 0.4898], ["Al", 0.9714, 0.5157, 0.7495], ["O", 0.9054, 0.8059, 0.7192], ["O", 0.7401, 0.3207, 0.2873], ["Al", 0.7783, 0.3172, 0.6538], ["O", 0.4668, 0.9468, 0.1433], ["O", 0.2983, 0.3211, 0.3059], ["O", 0.9792, 0.9991, 0.1223], ["Al", 0.6307, 0.5214, 0.7154], ["O", 0.1297, 0.7877, 0.5454], ["Lu", 0.4791, 0.2709, 0.6632], ["Al", 0.2233, 0.5412, 0.059], ["O", 0.9789, 0.8036, 0.9808]]}, "structure_after_r2scan": {"lattice_angstrom": [[11.302, 0.076, -0.064], [0.076, 11.335, 0.096], [-0.064, 0.096, 11.02]], "sites_fractional": [["O", 0.325, 0.9028, 0.6588], ["Al", 0.5013, 0.989, 0.856], ["O", 0.1053, 0.9648, 0.7784], ["O", 0.9227, 0.5822, 0.6027], ["Al", 0.6537, 0.1421, 0.0185], ["O", 0.665, 0.2927, 0.0043], ["Lu", 0.845, 0.9253, 0.0247], ["Lu", 0.9484, 0.5746, 0.1942], ["Al", 0.3715, 0.9048, 0.2898], ["O", 0.3174, 0.8869, 0.4407], ["O", 0.0783, 0.9497, 0.3245], ["Al", 0.7119, 0.4725, 0.2644], ["O", 0.266, 0.849, 0.1837], ["Al", 0.3602, 0.1737, 0.9335], ["O", 0.9085, 0.1403, 0.34], ["Lu", 0.3759, 0.5068, 0.5486], ["Al", 0.3886, 0.2158, 0.4005], ["Al", 0.1799, 0.2567, 0.5765], ["O", 0.8242, 0.5108, 0.3769], ["Al", 0.4913, 0.5588, 0.1421], ["O", 0.2718, 0.1483, 0.5097], ["O", 0.8743, 0.3755, 0.7613], ["O", 0.2139, 0.2494, 0.9156], ["O", 0.7117, 0.4475, 0.5938], ["O", 0.5152, 0.8244, 0.3106], ["Al", 0.9168, 0.725, 0.8643], ["O", 0.7433, 0.9171, 0.3183], ["O", 0.5911, 0.8756, 0.5451], ["Al", 0.8213, 0.7928, 0.362], ["O", 0.1046, 0.6275, 0.1061], ["O", 0.6702, 0.2303, 0.7177], ["Al", 0.1456, 0.323, 0.2923], ["O", 0.6845, 0.6531, 0.6564], ["O", 0.4658, 0.417, 0.0753], ["O", 0.5178, 0.1103, 0.9527], ["O", 0.0638, 0.6548, 0.7633], ["O", 0.1056, 0.1997, 0.1936], ["Al", 0.8453, 0.0974, 0.4861], ["Al", 0.2476, 0.9218, 0.7961], ["O", 0.5707, 0.5288, 0.2721], ["O", 0.4916, 0.4678, 0.6836], ["Al", 0.2984, 0.7731, 0.5603], ["Al", 0.1199, 0.2736, 0.0463], ["O", 0.7531, 0.0659, 0.931], ["Al", 0.0444, 0.9009, 0.4685], ["Al", 0.618, 0.0271, 0.5565], ["Lu", 0.7212, 0.831, 0.6935], ["O", 0.688, 0.8525, 0.097], ["O", 0.5448, 0.6633, 0.0424], ["O", 0.6135, 0.0003, 0.7492], ["O", 0.9197, 0.8052, 0.4862], ["Al", 0.9963, 0.7267, 0.6185], ["O", 0.2182, 0.388, 0.1074], ["O", 0.9243, 0.748, 0.2508], ["Al", 0.6328, 0.7692, 0.9787], ["Al", 0.3488, 0.0096, 0.5351], ["O", 0.8925, 0.5705, 0.8797], ["O", 0.2513, 0.5252, 0.8977], ["O", 0.6339, 0.0935, 0.175], ["O", 0.2815, 0.6413, 0.6593], ["Al", 0.017, 0.0762, 0.2485], ["Al", 0.7774, 0.5788, 0.5241], ["O", 0.6415, 0.4738, 0.8661], ["Al", 0.2367, 0.3814, 0.8176], ["Al", 0.0198, 0.0622, 0.6973], ["O", 0.3443, 0.033, 0.8556], ["O", 0.3438, 0.6105, 0.1303], ["O", 0.7717, 0.0216, 0.6153], ["O", 0.4984, 0.2419, 0.2666], ["Lu", 0.0783, 0.8269, 0.1565], ["O", 0.4253, 0.3046, 0.8598], ["Lu", 0.9102, 0.3323, 0.3831], ["O", 0.7101, 0.6972, 0.4291], ["Al", 0.9964, 0.2736, 0.8032], ["Al", 0.2163, 0.6531, 0.8018], ["O", 0.2799, 0.351, 0.6628], ["Lu", 0.3794, 0.7857, 0.0433], ["O", 0.9838, 0.2976, 0.9687], ["O", 0.9041, 0.1366, 0.7767], ["O", 0.1029, 0.3137, 0.4489], ["Al", 0.4599, 0.1007, 0.1837], ["O", 0.0922, 0.2005, 0.692], ["Al", 0.5607, 0.7575, 0.4491], ["Al", 0.6499, 0.1989, 0.3007], ["O", 0.8581, 0.2447, 0.5447], ["Al", 0.3713, 0.3253, 0.1657], ["O", 0.4771, 0.0953, 0.5687], ["Al", 0.7481, 0.0957, 0.767], ["O", 0.4302, 0.6832, 0.4968], ["O", 0.6787, 0.1194, 0.4354], ["O", 0.3579, 0.1861, 0.0941], ["O", 0.7563, 0.7798, 0.8865], ["Al", 0.5434, 0.3762, 0.9416], ["O", 0.7885, 0.5052, 0.126], ["O", 0.0275, 0.4171, 0.2542], ["Al", 0.6186, 0.9119, 0.2222], ["O", 0.3935, 0.0643, 0.3272], ["O", 0.5124, 0.8461, 0.9085], ["O", 0.9898, 0.0266, 0.5448], ["O", 0.2617, 0.7831, 0.8808], ["Lu", 0.8115, 0.4153, 0.9597], ["O", 0.0853, 0.4103, 0.7784], ["O", 0.4456, 0.3316, 0.4901], ["Al", 0.9715, 0.5163, 0.7503], ["O", 0.9053, 0.8036, 0.7222], ["O", 0.7375, 0.3196, 0.2842], ["Al", 0.7785, 0.3189, 0.6507], ["O", 0.4649, 0.9499, 0.1444], ["O", 0.2987, 0.3185, 0.3079], ["O", 0.9833, 1.0, 0.118], ["Al", 0.6296, 0.5224, 0.7136], ["O", 0.1305, 0.7901, 0.5497], ["Lu", 0.4813, 0.2715, 0.665], ["Al", 0.2234, 0.5406, 0.062], ["O", 0.9757, 0.7998, 0.9861]]}, "run_times": ["r²SCAN and HSE06 on the channel's crystal in our DFT code (8 atoms): 26 s on 16 vCPUs (Intel Xeon).", "melt and quench of the insulator on the channel with PET-MAD, 10 runs (229 atoms): 524 to 1,152 s each on 16 vCPUs (AMD EPYC, Intel Xeon).", "r²SCAN relaxation of the stack in our DFT code, 10 runs (229 atoms): 95 to 261 s each on 16 vCPUs (AMD EPYC, Intel Xeon).", "melt, quench and vibrations of the glass with PET-MAD, on its energy's gradient, 6 runs (115 atoms): 3,887 to 4,027 s each on 4 vCPUs (AMD EPYC).", "r²SCAN relaxation of the glass in our DFT code, 6 runs (115 atoms): 118 to 233 s each on 16 vCPUs (AMD EPYC, Intel Xeon).", "levels of the glass in our DFT code, once with HSE06 and twice with dielectric-dependent PBE0, 6 runs (115 atoms): 235 to 729 s each on 16 vCPUs (AMD EPYC, Intel Xeon)."]}